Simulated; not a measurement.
{"formula": "BaGeSi", "space_group": "Pmmm", "property": "Bader charges", "method": {"name": "r²SCAN, with Bader's analysis of the density", "program": "our DFT code", "known_error": "In our tests on over 100 crystals, our DFT code's and VASP's mean charges of an element differed by 0.01 e in the median, and by about 0.3 e at most, in perchlorates, where our DFT code's match a calculation with all the electrons."}, "notes": ["Sites are numbered by element in the order of the structure's list, and are given only where an element's atoms differ by 0.05 e or more.", "A Bader charge is not an oxidation state: in a salt it's usually smaller, and in an alloy it also counts how the atoms share the space.", "Our own script averages the atoms' charges, and gives any maximum of the density on a bond between two like atoms of a non-metal or metalloid to those atoms.", "Electrons between the atoms, as in an electride, count as an atom's unless the density has a maximum there."], "caution": "The crystal's structure or ground state is in some doubt; see the notes after the results.", "structure": {"cell": {"a": 4.05, "b": 4.942, "c": 8.437}, "sites": [["Ba", "1a", 0, 0, 0], ["Ba", "1d", 0.5, 0, 0.5], ["Ge", "2r", 0, 0.5, 0.2986], ["Si", "2t", 0.5, 0.5, 0.1394]], "relaxed_in": "r²SCAN", "starting_structure": "a calculated one from the Alexandria database"}, "values": {"mean_charges_e": {"Ba": 1.25, "Ge": -0.79, "Si": -0.46}, "charges_of_unlike_sites_e": {"Ba1": 1.18, "Ba2": 1.31}, "mean_basin_volumes_Å3": {"Ba": 28.6, "Ge": 31.2, "Si": 24.6}}, "ground_state": {"method": "r²SCAN", "program": "our DFT code", "energy_above_hull_meV_per_atom": 65, "magnetic_order": "none"}, "notes_on_the_results": {"notes": ["The remaining notes are on the crystal's structure and ground state.", "Another structure of this formula, one from the Materials Project in space group P2_13, lies 18 meV per atom below the crystal."]}, "run_times": {"this_property": ["Our DFT code, r²SCAN single point with Bader charges (6 atoms, 504 k-points): 20 s on 4 vCPUs (AMD EPYC)."]}}